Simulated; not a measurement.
{"formula": "Sc4Ni2PdZn", "space_group": "R-3m", "property": "plasma frequency and Fermi velocity", "method": {"name": "r²SCAN", "program": "The DFT code and BoltzTraP2 26.3.1", "known_error": "In our tests on 28 metals, its plasma frequencies missed the measured ones by 13% in the median and were mostly too high, most of all in the magnets Fe and FeSn, at 1.7 and 2.6 times the measured."}, "notes": ["BoltzTraP2 interpolated the bands from 2891 irreducible k-points. The sums over the Fermi surface are at 300 K, without spin–orbit coupling. The plasma frequency is Drude's, unscreened. All electrons are taken to have one mean free path λ, which isn't calculated. Correlations that make electrons heavier are left out."], "values": {"plasma_frequency_eV": 4.85, "rms_fermi_velocity_1e5_m_per_s": 4.45, "resistivity_times_mean_free_path_1e-16_ohm_m2": 9.92, "lowest_plasma_frequency_eV": 4.51, "highest_plasma_frequency_eV": 5.01, "resistivity_times_mean_free_path_along_best_axis_1e-16_ohm_m2": 9.31, "resistivity_times_mean_free_path_along_worst_axis_1e-16_ohm_m2": 11.4}, "structure": {"cell": {"a": 4.57, "c": 22.386}, "sites": [["Sc", "6c", 0, 0, 0.1245], ["Sc", "6c", 0, 0, 0.3745], ["Ni", "6c", 0, 0, 0.248], ["Pd", "3a", 0, 0, 0], ["Zn", "3b", 0, 0, 0.5]], "relaxed_in": "r²SCAN", "starting_structure": "a calculated one from the Alexandria database"}, "ground_state": {"method": "r²SCAN", "program": "dft", "energy_above_hull_meV_per_atom": 26, "magnetic_order": "none"}, "notes_on_the_results": {"notes": ["The plasma frequency is 5.01 eV in the ab plane and 4.51 along c, with a root mean square of 4.85. On their own k-mesh, these sums have 0.77 states per eV and atom at the Fermi level.", "The resistivity times λ is 9.31 × 10⁻¹⁶ Ω m² in the ab plane and 11.4 along c, with a harmonic mean of 9.92."]}, "run_times": {"this_property": ["r²SCAN single point with band energies (8 atoms, 392 k-points, bands at 58 k-points): 14 s on 4 vCPUs (AMD EPYC).", "r²SCAN single point with band energies, 9 runs (8 atoms, 392 k-points): from 10 s (bands at 169 k-points) to 33 s (bands at 1,446 k-points) on 16 vCPUs (AMD EPYC), summing to 2.7 min.", "BoltzTraP2, band interpolation and Boltzmann transport, 5 runs (8 atoms, 6 bands): from 4 s (58 irreducible k-points) to 49 s (2,891 irreducible k-points) on 4 vCPUs (Intel Xeon), summing to 72 s.", "Together these used 49 vCPU-minutes."]}}